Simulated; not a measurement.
{"material": "amorphous Ge₅Te₈₁Se₁₄", "nominal_atomic_percent": {"Ge": 5.0, "Se": 14.0, "Te": 81.0}, "how_its_cells_were_made": "A learned potential (a NEP) cooled 6 melts of about 100 atoms (starting temperature 1200 K) at 0.7 K/ps, under 0.3 GPa, and another, PET-MAD, annealed them. VASP, in r²SCAN+rVV10 without spin, then relaxed each glass's atoms and volume at 0 K. The melts were cooled under a load, which was chosen to bring six trial glasses near their measured densities. So fast a quench leaves more disorder than a real glass has, and the composition may really crystallise or unmix.", "cell": "Number 3 of 6. One cell's values scatter about the glass's.", "atoms_in_the_cell": {"Ge": 5, "Se": 14, "Te": 81}, "structure": {"method": "A learned potential's quench, last relaxed in r²SCAN+rVV10 by our DFT code.", "cubic_cell_side_angstrom": 15.228, "positions_angstrom": {"Ge": [[11.69, 7.6, 11.93], [8.26, 9.86, 1.71], [13.7, 14.98, 3.1], [8.88, 9.12, 13.49], [12.66, 2.08, 5.79]], "Se": [[10.11, 9.56, 0.26], [10.66, 5.61, 11.31], [10.33, 9.54, 11.67], [13.14, 14.5, 0.84], [13.71, 7.95, 10.8], [7.89, 6.93, 13.41], [6.79, 14.2, 14.68], [1.73, 12.81, 10.08], [3.63, 0.87, 13.03], [11.51, 0.87, 7.46], [6.36, 8.13, 7.36], [11.82, 11.5, 2.63], [12.24, 7.2, 14.29], [12.0, 1.3, 3.63]], "Te": [[8.14, 12.67, 10.87], [13.38, 10.54, 14.35], [8.65, 2.14, 9.5], [10.41, 1.65, 0.02], [7.69, 0.31, 5.47], [0.45, 11.55, 3.74], [14.64, 14.01, 7.11], [0.19, 3.37, 9.96], [14.78, 10.18, 11.94], [7.11, 11.2, 8.75], [6.39, 7.62, 11.45], [15.14, 1.86, 13.93], [5.24, 3.51, 2.99], [12.66, 12.16, 10.63], [1.04, 0.62, 10.1], [1.64, 4.19, 5.82], [10.42, 13.82, 9.88], [0.38, 7.25, 7.8], [8.83, 11.55, 5.09], [1.86, 0.04, 0.79], [4.79, 0.84, 4.92], [3.34, 10.78, 13.29], [3.47, 8.96, 10.37], [10.9, 2.37, 11.15], [13.02, 12.78, 4.71], [5.61, 3.73, 6.97], [7.94, 2.85, 15.19], [5.99, 9.35, 0.5], [15.21, 1.6, 6.26], [12.1, 12.91, 13.39], [2.94, 6.81, 6.61], [3.09, 9.84, 6.27], [0.51, 12.82, 0.54], [13.92, 3.81, 12.29], [5.93, 0.02, 12.48], [12.3, 8.57, 7.55], [1.01, 9.79, 9.0], [11.68, 4.87, 1.98], [6.92, 10.83, 13.51], [4.12, 14.1, 7.91], [4.08, 6.79, 13.82], [2.05, 6.99, 11.95], [11.35, 4.65, 14.45], [13.55, 11.1, 7.82], [1.74, 13.04, 5.93], [6.45, 0.87, 1.14], [3.06, 3.26, 1.28], [5.68, 7.13, 5.12], [14.4, 15.11, 12.09], [8.82, 8.33, 3.73], [12.58, 4.7, 5.69], [6.06, 12.65, 6.28], [1.32, 12.72, 12.69], [8.45, 4.9, 5.84], [2.85, 4.59, 10.12], [3.89, 3.34, 13.85], [10.46, 13.94, 6.05], [2.3, 6.55, 0.93], [4.36, 12.01, 9.8], [5.79, 6.09, 1.75], [6.6, 3.13, 11.09], [0.73, 8.86, 0.55], [10.66, 13.5, 1.62], [5.95, 5.36, 9.48], [0.47, 5.86, 3.57], [14.16, 3.76, 2.66], [14.87, 6.45, 14.76], [2.96, 11.36, 0.83], [8.01, 12.36, 2.58], [9.34, 5.48, 8.56], [9.08, 8.17, 7.56], [12.66, 8.46, 4.84], [4.56, 13.52, 3.86], [12.12, 5.08, 8.36], [0.29, 9.08, 5.17], [8.53, 6.2, 1.96], [8.84, 2.57, 4.39], [4.47, 9.35, 3.89], [0.93, 0.74, 3.41], [10.24, 0.22, 12.78], [3.2, 2.62, 7.95]]}}, "density": {"method": "The volume that VASP's r²SCAN+rVV10 gave after the learned potential's quench.", "known_error": "It was about 4% under the measured density in 32 chalcogenide glasses and films.", "g_per_cm3": 5.55}, "thermal_conductivity": {"method": "Calculated by the harmonic theory of Allen and Feldman, in r²SCAN+rVV10 without spin, by our plane-wave PAW DFT code. That relaxed the cell's atoms again at its volume, to 0.003 eV/Å, and found its force constants by perturbation theory, at 300 eV and Γ. They were interpolated to 4×4×4 wavevectors. The long-ranged forces of the Born charges are left out in this cell, where the filled and empty levels at that k-point, which may be a defect's, lie within 0.5 eV, and the levels there are smeared by 0.05 eV. A mode's diffusivity sums its couplings to the others by the heat flux, and we gave that sum's delta function a Gaussian's standard deviation of 0.27 meV, which is four spacings of the lower half of the modes. The modes have Bose–Einstein statistics, and the structure is frozen at every temperature. Anharmonicity, the long free paths of sound waves, any electrons' heat and a film's interfaces are left out.", "known_error": "It usually reads low, and it failed its check on changes. For about 35 chalcogenide glasses and films at room temperature, it gave a median of about 0.75 of the measured value, and 0.6 to 1.15 for eight in ten. Most bulk selenides read about 0.7, as did Ge₂Sb₂Te₅, the best-measured film, while one laboratory's films and two Te-rich glasses mostly read high. It followed the changes among bulk Ge–Ga–Se glasses, but among like tellurides it did worse than assuming none. Other temperatures are unchecked, and many such glasses soften or crystallise below 600 K.", "at_300_k_w_per_m_k": 0.141, "along_x_y_and_z_at_300_k_w_per_m_k": [0.15, 0.146, 0.128], "by_temperature_w_per_m_k": {"100 K": 0.134, "150 K": 0.138, "200 K": 0.14, "250 K": 0.141, "300 K": 0.141, "400 K": 0.142, "500 K": 0.142, "600 K": 0.142}}, "run_times": ["r²SCAN+rVV10 relaxation, perturbation theory and Allen–Feldman sums in our DFT code (100 atoms): 3,704 s on 16 vCPUs (AMD EPYC)."]}